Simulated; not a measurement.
{"formula": "CaCu2O4", "space_group": "I4_1/a", "property": "point defect", "of": {"defect": "interstitial O"}, "method": {"name": "r²SCAN supercell at one k-point, searched from several starting structures in PBEsol, corrected for its size, and set against HSE06's band edges", "program": "VASP 6.6.1, with our DFT code for the band edges and the permittivity, and pydefect 0.10.1 for the correction", "known_error": "This sort of defect wasn't checked systematically, but donors' levels deeper than 0.1 eV were 0.4 eV from measured ones on average, and anion vacancies' 0.6 eV; formation energies were 0.5 eV off for Schottky and Frenkel pairs, nearly all in halides, and a like calculation of neutral oxygen vacancies was 0.8 eV off."}, "notes": ["Charges from +2 to −2 were calculated, in a supercell of 84 atoms whose images lie 10.2 Å apart. There, at one mean-value k-point, away from Γ, VASP relaxed 15 defect structures with PBEsol, and then, with r²SCAN, the best at each charge that the defect held. A relaxation stops, often at its first step in the second functional, once it is predicted to gain under 4 meV more in the first or 8 meV in the second, and that gain is counted. One that runs out of steps may have up to 50 meV left. The size correction (after Kumagai and Oba) uses a static permittivity of 10.1 to 14.5 by axis.", "The remaining notes are on the crystal's structure and ground state.", "In our tests on oxides and fluorides of Cu or Ag that is beyond divalent, the gap in r²SCAN was typically 45 to 65% narrower than HSE06's, which may itself be too wide."], "caution": "Some of these results are doubtful; see the notes after them.", "structure": {"origin_choice": 2, "cell": {"a": 5.706, "c": 9.391}, "sites": [["Ca", "4a", 0, 0.25, 0.125], ["Cu", "8d", 0, 0, 0.5], ["O", "16f", 0.1423, 0.0246, 0.3257]], "relaxed_in": "r²SCAN", "starting_structure": "a calculated one from the Materials Project"}, "values": {"host_band_gap_eV": 2.27, "stable_charges": [1, 0], "transition_levels": [{"charges": "+1/0", "above_valence_band_eV": 0.74, "below_conduction_band_eV": 1.52}], "formation_energy_with_fermi_level_at_valence_band_top_eV": {"+1": 1.92, "0": 2.67}, "formation_energy_with_fermi_level_in_mid_gap_eV": 2.67, "growth_for_these_energies": {"chemical_potentials_from_elements_at_0_K_eV": {"O": -0.88}, "in_equilibrium_with": ["solid CaCu₃O₄ from the Materials Project", "solid Ca₂CuO₃ from the Materials Project"]}, "unpaired_electrons": {"+1": 1, "0": 0}, "capture_of_a_carrier": {"charge_before": 1, "captures": "electron", "zero_phonon_line_eV": 1.52, "relaxation_energy_eV": 0.63, "mean_phonon_energy_meV": null, "huang_rhys_factor": null, "classical_barrier_to_nonradiative_capture_eV": null, "emission_peak_if_radiative_eV": 0.9, "emission_width_at_300_K_eV": 0.48}}, "ground_state": {"method": "r²SCAN", "program": "our DFT code", "energy_above_hull_meV_per_atom": 0, "magnetic_order": "none"}, "notes_on_the_results": {"notes": ["Aligned by the mean electrostatic potential, HSE06's valence-band top lies 0.99 eV below r²SCAN's, and its conduction-band bottom 0.36 eV above r²SCAN's, whose gap is 0.91 eV with the supercell's settings. Unless it is said below, a deep level stays put while those edges move, so its depth changes by that edge's shift.", "At a charge of 0, it has 1 O at 1.39 Å. At a charge of +1, with one unpaired electron and 63% of the atoms' spin on two O, it has 1 O at 1.32 Å.", "By these energies the crystal can't form from O₂ at 1000 K and 1 bar (−1.10 eV for O), so the growth that needs the least of that gas is taken, whether or not it is the best. From its element at 0 K, whatever else that would form, it costs 0.88 eV less.", "At a charge of +1 the defect can capture an electron from the conduction-band bottom, which frees 1.52 eV. The atoms then rearrange, by 23.3 amu^½ Å in mass-weighted distance, and give 0.63 eV to phonons, so the emission peaks at 0.90 eV. Of that relaxation, 0.07 eV is the correction for the cell's size, mostly for the ions' polarisation beyond it. The motion and its forces are only those within the cell. An atom moves by 1.5 Å or more, so that distance is too long if a like site lies nearer. By the forces that set off that motion, the phonons' mean energy is 46 meV, and so the Huang–Rhys factor is 14. That makes the band 0.40 eV wide at half its height in the cold, and 0.48 eV at 300 K. The two states' parabolas cross 0.32 eV up, which is the classical barrier to capture without light. Any error in HSE06's gap passes into these energies. One pair of parabolas doesn't describe so long a move, so the phonons' energy, the Huang–Rhys factor and the barrier can't be trusted. In our tests in GaN, this method's emission peaks were 0.15 to 0.9 eV too low.", "With the Fermi level at the valence-band top, the formation energy is 3.40 eV at a charge of +2. By these runs that charge is never stable, and in a larger cell the defect may not keep it.", "The level (+1/0) lies inside r²SCAN's own valence band, and would leave the gap if it moved with that edge to HSE06's. Each charge's spin was chosen at a k-point that splits degenerate levels, and in PBEsol unless another came close there, so a higher one may be the true one. Only its likeliest places were calculated, so a lower one may have been missed. Only the nearest neighbours are listed, so longer bonds may be left out.", "The remaining notes are on the crystal's structure and ground state.", "Learned potentials relaxed some other structures of this formula and put them higher, and DFT didn't calculate them, so one may still be lower."]}, "run_times": {"this_property": ["Our DFT code, r²SCAN single point (14 atoms, 4×4×4 k-mesh): 4 s on 4 vCPUs (AMD EPYC 9R45).", "Our DFT code, HSE06 single point with band energies (14 atoms, 5×5×5 k-mesh, bands at 2 k-points): 71 s on 16 vCPUs (AMD EPYC).", "Our DFT code, r²SCAN single point with band energies (14 atoms, 5×5×5 k-mesh, bands at 4 k-points): 27 s on 4 vCPUs (AMD EPYC 7571).", "Our DFT code, r²SCAN DFPT Γ-point phonons, permittivity and Born charges with their ground state (14 atoms, 144 k-points, further k-points of its own for the field's response): 92 s on 16 vCPUs (AMD EPYC).", "pydefect, finite-size charge corrections, 13 runs: 2 to 4 s each on 4 vCPUs (AMD EPYC), summing to 34 s.", "Its runs, timed or not, include those on the perfect crystal, and any on an element, but not those behind its hull of competing phases."]}}